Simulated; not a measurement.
{"material": "amorphous Si₀.₈Mg₀.₂O₁.₈ on 4H-SiC", "family": "amorphous insulators on GaN and silicon carbide", "design": {"channel": "4H-SiC", "host": "Si", "guest": "Mg", "share": 0.2, "nitrogen": 0}, "what": "one periodic stack of amorphous Si₀.₈Mg₀.₂O₁.₈ and 4H-SiC(0001), with two interfaces", "formula": "Mg8C120H24O84Si152", "method": "Quenched from the melt with the learned potential PET-MAD, and partly relaxed in r²SCAN with the channel's inner planes held. The barriers use this stack's line-up, HSE06 edges for the channel, and dielectric-dependent PBE0 edges for the vibrating glass. The channel is two mirrored halves, whose backs are capped with hydrogen and face each other across a gap.", "check_against_measurements": {"summary": "Barriers for holes were compared with 18 photoemission values from three groups, mostly of simple oxides on GaN. A change of insulator within one group's values was 0.63 eV off, against 1.03 eV for predicting no change, but among the metal oxides alone it was hardly better than predicting no change. Barriers for electrons failed the same check (1.6 eV off, no better than no change), and oxynitrides, the interface's own dipole and the other properties are unchecked.", "properties": {"barrier for holes": {"bar": "missed, with an error in a change of 0.63 eV, where 0.5 was allowed and predicting no change gives 1.03", "least_change_taken_as_resolved": "0.65 eV"}}, "failed": {"barrier for electrons": "an error in a change of 1.63 eV, against a bar of 0.50 and 1.60 for predicting no change"}}, "known_limit": "Against 12 measured cases on GaN and SiC, ten of this method's conduction edges were within about 0.8 eV, as often high as low. MgO's was about 3 eV too low, and that of an oxide of Al and Ti 1.5 eV too high. So a change in the barrier for electrons between insulators was no better than predicting none.", "caveats": ["By our own rule, a cell is partly crystallised if its cations' strongest Bragg peak is over half a perfect crystal's. Glassy ones have 0.15 to 0.4 of it, and some lie between.", "The hybrid's gaps of these glasses can miss those of real films by about 2 eV either way. Silica's is 9.9 eV against a measured 8.9 (Afanas'ev and Stesmans, 2000), and MgO's barriers on GaN are 2.3 eV for holes and 0.1 for electrons, against a measured 1.2 and 2.8 (Supardan and colleagues, 2019)."], "against_photoemission": "This very pair wasn't compared. In the check's SiO₂ on 4H-SiC, the insulator's conduction edge over the channel's valence edge is 0.13 eV above one group's measured value, and the barrier for holes is 0.88 eV above one group's measured value. This design may miss by another amount.", "quench_ps": 13.8, "partly_crystallised": false, "strongest_bragg_peak_of_the_cations": 0.231, "barriers_ev": {"electrons": 2.994, "holes": 2.576}, "r2scan_gap_at_one_k_point_ev": 2.655, "largest_force_left_ev_angstrom": 0.024, "structure_from_learned_potential": {"lattice_angstrom": [[9.228, 5.328, 0.0], [-9.228, 5.328, 0.0], [0.0, 0.0, 47.291]], "sites_fractional": [["Si", 0.0007, 0.503, 0.5777], ["Si", 0.1668, 0.8333, 0.5786], ["Si", 0.0031, 0.0027, 0.5797], ["Si", 0.1622, 0.3297, 0.58], ["Si", 0.3284, 0.6676, 0.5778], ["Si", 0.3333, 0.1685, 0.5766], ["Si", 0.4992, 0.5017, 0.5793], ["Si", 0.6588, 0.8286, 0.5812], ["Si", 0.498, 0.0052, 0.5797], ["Si", 0.6647, 0.335, 0.5785], ["Si", 0.8353, 0.6709, 0.5822], ["Si", 0.8302, 0.17, 0.5803], ["C", 0.165, 0.6683, 0.5639], ["C", 0.3316, 0.9998, 0.5653], ["C", 0.1658, 0.1679, 0.5654], ["C", 0.33, 0.499, 0.5669], ["C", 0.4982, 0.8364, 0.5671], ["C", 0.5, 0.3371, 0.5651], ["C", 0.6679, 0.6684, 0.5671], ["C", 0.8302, 0.9993, 0.5688], ["C", 0.6656, 0.1681, 0.5658], ["C", 0.8321, 0.503, 0.5673], ["C", 0.9995, 0.8346, 0.5671], ["C", 0.9981, 0.3332, 0.5665], ["Si", 0.1665, 0.6671, 0.5252], ["Si", 0.333, 0.9994, 0.5257], ["Si", 0.1664, 0.1669, 0.5258], ["Si", 0.3323, 0.4993, 0.5264], ["Si", 0.5, 0.8344, 0.5265], ["Si", 0.5003, 0.3345, 0.5257], ["Si", 0.6675, 0.6672, 0.5267], ["Si", 0.8323, 0.9995, 0.5271], ["Si", 0.6666, 0.1667, 0.5261], ["Si", 0.8328, 0.501, 0.5265], ["Si", 0.9995, 0.8332, 0.5266], ["Si", 0.9997, 0.3331, 0.5263], ["C", 0.1667, 0.5, 0.513], ["C", 0.3333, 0.8333, 0.513], ["C", 0.1667, 1.0, 0.513], ["C", 0.3333, 0.3333, 0.513], ["C", 0.5, 0.6667, 0.513], ["C", 0.5, 0.1667, 0.513], ["C", 0.6667, 0.5, 0.513], ["C", 0.8333, 0.8333, 0.513], ["C", 0.6667, 1.0, 0.513], ["C", 0.8333, 0.3333, 0.513], ["C", 0.0, 0.6667, 0.513], ["C", 0.0, 0.1667, 0.513], ["Si", 0.1667, 0.5, 0.473], ["Si", 0.3333, 0.8333, 0.473], ["Si", 0.1667, 1.0, 0.473], ["Si", 0.3333, 0.3333, 0.473], ["Si", 0.5, 0.6667, 0.473], ["Si", 0.5, 0.1667, 0.473], ["Si", 0.6667, 0.5, 0.473], ["Si", 0.8333, 0.8333, 0.473], ["Si", 0.6667, 1.0, 0.473], ["Si", 0.8333, 0.3333, 0.473], ["Si", 0.0, 0.6667, 0.473], ["Si", 0.0, 0.1667, 0.473], ["C", 0.1667, 0.6667, 0.4597], ["C", 0.3333, 0.0, 0.4597], ["C", 0.1667, 0.1667, 0.4597], ["C", 0.3333, 0.5, 0.4597], ["C", 0.5, 0.8333, 0.4597], ["C", 0.5, 0.3333, 0.4597], ["C", 0.6667, 0.6667, 0.4597], ["C", 0.8333, 0.0, 0.4597], ["C", 0.6667, 0.1667, 0.4597], ["C", 0.8333, 0.5, 0.4597], ["C", 0.0, 0.8333, 0.4597], ["C", 0.0, 0.3333, 0.4597], ["Si", 0.1667, 0.6667, 0.4197], ["Si", 0.3333, 0.0, 0.4197], ["Si", 0.1667, 0.1667, 0.4197], ["Si", 0.3333, 0.5, 0.4197], ["Si", 0.5, 0.8333, 0.4197], ["Si", 0.5, 0.3333, 0.4197], ["Si", 0.6667, 0.6667, 0.4197], ["Si", 0.8333, 0.0, 0.4197], ["Si", 0.6667, 0.1667, 0.4197], ["Si", 0.8333, 0.5, 0.4197], ["Si", 0.0, 0.8333, 0.4197], ["Si", 0.0, 0.3333, 0.4197], ["C", 1.0, 0.5, 0.4066], ["C", 0.1667, 0.8333, 0.4066], ["C", 0.0, 0.0, 0.4066], ["C", 0.1667, 0.3333, 0.4066], ["C", 0.3333, 0.6667, 0.4066], ["C", 0.3333, 0.1667, 0.4066], ["C", 0.5, 0.5, 0.4066], ["C", 0.6667, 0.8333, 0.4066], ["C", 0.5, 1.0, 0.4066], ["C", 0.6667, 0.3333, 0.4066], ["C", 0.8333, 0.6667, 0.4066], ["C", 0.8333, 0.1667, 0.4066], ["Si", 1.0, 0.5, 0.3665], ["Si", 0.1667, 0.8333, 0.3665], ["Si", 0.0, 0.0, 0.3665], ["Si", 0.1667, 0.3333, 0.3665], ["Si", 0.3333, 0.6667, 0.3665], ["Si", 0.3333, 0.1667, 0.3665], ["Si", 0.5, 0.5, 0.3665], ["Si", 0.6667, 0.8333, 0.3665], ["Si", 0.5, 1.0, 0.3665], ["Si", 0.6667, 0.3333, 0.3665], ["Si", 0.8333, 0.6667, 0.3665], ["Si", 0.8333, 0.1667, 0.3665], ["C", 0.1667, 0.6667, 0.3532], ["C", 0.3333, 0.0, 0.3532], ["C", 0.1667, 0.1667, 0.3532], ["C", 0.3333, 0.5, 0.3532], ["C", 0.5, 0.8333, 0.3532], ["C", 0.5, 0.3333, 0.3532], ["C", 0.6667, 0.6667, 0.3532], ["C", 0.8333, 0.0, 0.3532], ["C", 0.6667, 0.1667, 0.3532], ["C", 0.8333, 0.5, 0.3532], ["C", 0.0, 0.8333, 0.3532], ["C", 0.0, 0.3333, 0.3532], ["H", 0.1667, 0.6667, 0.3306], ["H", 0.3333, 0.0, 0.3306], ["H", 0.1667, 0.1667, 0.3306], ["H", 0.3333, 0.5, 0.3306], ["H", 0.5, 0.8333, 0.3306], ["H", 0.5, 0.3333, 0.3306], ["H", 0.6667, 0.6667, 0.3306], ["H", 0.8333, 0.0, 0.3306], ["H", 0.6667, 0.1667, 0.3306], ["H", 0.8333, 0.5, 0.3306], ["H", 0.0, 0.8333, 0.3306], ["H", 0.0, 0.3333, 0.3306], ["Si", 0.0009, 0.5049, 0.9999], ["Si", 0.1627, 0.8397, 0.9984], ["Si", 0.9999, 0.0069, 0.0018], ["Si", 0.1683, 0.3452, 0.999], ["Si", 0.3326, 0.672, 0.0008], ["Si", 0.3366, 0.1772, 0.9994], ["Si", 0.5048, 0.5114, 0.9983], ["Si", 0.6687, 0.8388, 0.0011], ["Si", 0.5063, 0.0023, 0.9989], ["Si", 0.6608, 0.3281, 0.9993], ["Si", 0.8349, 0.6736, 0.0001], ["Si", 0.8353, 0.1706, 0.0018], ["C", 0.1654, 0.6741, 0.0132], ["C", 0.336, 0.0051, 0.0104], ["C", 0.1685, 0.1752, 0.012], ["C", 0.3366, 0.5058, 0.013], ["C", 0.5001, 0.836, 0.0136], ["C", 0.502, 0.3416, 0.0128], ["C", 0.669, 0.6721, 0.0131], ["C", 0.8345, 0.0041, 0.0149], ["C", 0.667, 0.1681, 0.0141], ["C", 0.8303, 0.501, 0.0111], ["C", 0.0006, 0.839, 0.0142], ["C", 0.001, 0.3385, 0.0136], ["Si", 0.1663, 0.6684, 0.0531], ["Si", 0.3339, 0.0005, 0.0523], ["Si", 0.1673, 0.1688, 0.0529], ["Si", 0.3341, 0.5007, 0.053], ["Si", 0.4998, 0.8338, 0.0534], ["Si", 0.5004, 0.3352, 0.0529], ["Si", 0.6668, 0.6673, 0.0532], ["Si", 0.8335, 0.0004, 0.0541], ["Si", 0.6664, 0.1667, 0.0535], ["Si", 0.8326, 0.4998, 0.0526], ["Si", 0.0001, 0.8339, 0.0536], ["Si", 0.0004, 0.3343, 0.0534], ["C", 0.1667, 0.5, 0.0664], ["C", 0.3333, 0.8333, 0.0664], ["C", 0.1667, 1.0, 0.0664], ["C", 0.3333, 0.3333, 0.0664], ["C", 0.5, 0.6667, 0.0664], ["C", 0.5, 0.1667, 0.0664], ["C", 0.6667, 0.5, 0.0664], ["C", 0.8333, 0.8333, 0.0664], ["C", 0.6667, 1.0, 0.0664], ["C", 0.8333, 0.3333, 0.0664], ["C", 0.0, 0.6667, 0.0664], ["C", 0.0, 0.1667, 0.0664], ["Si", 0.1667, 0.5, 0.1065], ["Si", 0.3333, 0.8333, 0.1065], ["Si", 0.1667, 1.0, 0.1065], ["Si", 0.3333, 0.3333, 0.1065], ["Si", 0.5, 0.6667, 0.1065], ["Si", 0.5, 0.1667, 0.1065], ["Si", 0.6667, 0.5, 0.1065], ["Si", 0.8333, 0.8333, 0.1065], ["Si", 0.6667, 1.0, 0.1065], ["Si", 0.8333, 0.3333, 0.1065], ["Si", 0.0, 0.6667, 0.1065], ["Si", 0.0, 0.1667, 0.1065], ["C", 0.1667, 0.6667, 0.1198], ["C", 0.3333, 0.0, 0.1198], ["C", 0.1667, 0.1667, 0.1198], ["C", 0.3333, 0.5, 0.1198], ["C", 0.5, 0.8333, 0.1198], ["C", 0.5, 0.3333, 0.1198], ["C", 0.6667, 0.6667, 0.1198], ["C", 0.8333, 0.0, 0.1198], ["C", 0.6667, 0.1667, 0.1198], ["C", 0.8333, 0.5, 0.1198], ["C", 0.0, 0.8333, 0.1198], ["C", 0.0, 0.3333, 0.1198], ["Si", 0.1667, 0.6667, 0.1597], ["Si", 0.3333, 0.0, 0.1597], ["Si", 0.1667, 0.1667, 0.1597], ["Si", 0.3333, 0.5, 0.1597], ["Si", 0.5, 0.8333, 0.1597], ["Si", 0.5, 0.3333, 0.1597], ["Si", 0.6667, 0.6667, 0.1597], ["Si", 0.8333, 0.0, 0.1597], ["Si", 0.6667, 0.1667, 0.1597], ["Si", 0.8333, 0.5, 0.1597], ["Si", 0.0, 0.8333, 0.1597], ["Si", 0.0, 0.3333, 0.1597], ["C", 1.0, 0.5, 0.1729], ["C", 0.1667, 0.8333, 0.1729], ["C", 0.0, 0.0, 0.1729], ["C", 0.1667, 0.3333, 0.1729], ["C", 0.3333, 0.6667, 0.1729], ["C", 0.3333, 0.1667, 0.1729], ["C", 0.5, 0.5, 0.1729], ["C", 0.6667, 0.8333, 0.1729], ["C", 0.5, 1.0, 0.1729], ["C", 0.6667, 0.3333, 0.1729], ["C", 0.8333, 0.6667, 0.1729], ["C", 0.8333, 0.1667, 0.1729], ["Si", 1.0, 0.5, 0.213], ["Si", 0.1667, 0.8333, 0.213], ["Si", 0.0, 0.0, 0.213], ["Si", 0.1667, 0.3333, 0.213], ["Si", 0.3333, 0.6667, 0.213], ["Si", 0.3333, 0.1667, 0.213], ["Si", 0.5, 0.5, 0.213], ["Si", 0.6667, 0.8333, 0.213], ["Si", 0.5, 1.0, 0.213], ["Si", 0.6667, 0.3333, 0.213], ["Si", 0.8333, 0.6667, 0.213], ["Si", 0.8333, 0.1667, 0.213], ["C", 0.1667, 0.6667, 0.2263], ["C", 0.3333, 0.0, 0.2263], ["C", 0.1667, 0.1667, 0.2263], ["C", 0.3333, 0.5, 0.2263], ["C", 0.5, 0.8333, 0.2263], ["C", 0.5, 0.3333, 0.2263], ["C", 0.6667, 0.6667, 0.2263], ["C", 0.8333, 0.0, 0.2263], ["C", 0.6667, 0.1667, 0.2263], ["C", 0.8333, 0.5, 0.2263], ["C", 0.0, 0.8333, 0.2263], ["C", 0.0, 0.3333, 0.2263], ["H", 0.1667, 0.6667, 0.2489], ["H", 0.3333, 0.0, 0.2489], ["H", 0.1667, 0.1667, 0.2489], ["H", 0.3333, 0.5, 0.2489], ["H", 0.5, 0.8333, 0.2489], ["H", 0.5, 0.3333, 0.2489], ["H", 0.6667, 0.6667, 0.2489], ["H", 0.8333, 0.0, 0.2489], ["H", 0.6667, 0.1667, 0.2489], ["H", 0.8333, 0.5, 0.2489], ["H", 0.0, 0.8333, 0.2489], ["H", 0.0, 0.3333, 0.2489], ["O", 0.8269, 0.1817, 0.6148], ["O", 0.7364, 0.6693, 0.7262], ["O", 0.426, 0.4003, 0.6838], ["Si", 0.1645, 0.6655, 0.625], ["O", 0.6876, 0.6596, 0.9135], ["O", 0.1777, 0.5544, 0.9192], ["Si", 0.4947, 0.1809, 0.6255], ["Si", 0.4904, 0.2428, 0.9444], ["O", 0.9463, 0.3637, 0.659], ["Si", 0.8429, 0.397, 0.7657], ["Si", 0.8383, 0.6974, 0.6521], ["O", 0.8505, 0.7012, 0.9654], ["Si", 0.6455, 0.8564, 0.8559], ["Si", 0.625, 0.0213, 0.6941], ["O", 0.1668, 0.3753, 0.9648], ["O", 0.6755, 0.8243, 0.8232], ["O", 0.6534, 0.0146, 0.8534], ["Si", 0.6861, 0.0049, 0.9521], ["Si", 0.3002, 0.5056, 0.7926], ["Si", 0.6386, 0.7545, 0.7919], ["O", 0.7016, 0.1166, 0.6655], ["O", 0.7341, 0.6754, 0.7836], ["O", 0.6972, 0.2479, 0.8282], ["Mg", 0.3367, 0.643, 0.8937], ["O", 0.1865, 0.8437, 0.7153], ["Si", 0.0329, 0.0097, 0.7545], ["O", 0.4173, 0.1193, 0.9202], ["O", 0.2305, 0.5399, 0.8206], ["O", 0.626, 0.7986, 0.6156], ["O", 0.9478, 0.8811, 0.9206], ["O", 0.1495, 0.644, 0.6586], ["Si", 0.2524, 0.9817, 0.8378], ["O", 0.0319, 0.5363, 0.7056], ["Mg", 0.6106, 0.7622, 0.7288], ["O", 0.3659, 0.2874, 0.8822], ["O", 0.8466, 0.6836, 0.617], ["O", 0.3139, 0.6606, 0.9666], ["O", 0.308, 0.6678, 0.6122], ["O", 0.7431, 0.0198, 0.9211], ["O", 0.9756, 0.3551, 0.8446], ["O", 0.1142, 0.8166, 0.8359], ["O", 0.4963, 0.0349, 0.6143], ["O", 0.6712, 0.2732, 0.7658], ["O", 0.6292, 0.2867, 0.9655], ["O", 0.4357, 0.6151, 0.7132], ["Si", 0.5924, 0.2031, 0.7359], ["Si", 0.3358, 0.9855, 0.7129], ["Mg", 0.9531, 0.0962, 0.9261], ["O", 0.2158, 0.1862, 0.6568], ["O", 0.497, 0.747, 0.8703], ["O", 0.1916, 0.4392, 0.6859], ["Si", 0.5766, 0.1073, 0.8458], ["O", 0.5374, 0.001, 0.9643], ["Mg", 0.667, 0.5034, 0.6982], ["O", 0.1315, 0.8484, 0.9635], ["O", 0.0214, 0.5252, 0.6118], ["O", 0.9732, 0.8376, 0.7557], ["O", 0.957, 0.0468, 0.7286], ["O", 0.2647, 0.3353, 0.7975], ["O", 0.6722, 0.6654, 0.6574], ["O", 0.5015, 0.5135, 0.6138], ["Si", 0.3707, 0.5229, 0.686], ["Si", 0.8307, 0.7742, 0.8954], ["O", 0.1438, 0.3016, 0.6147], ["O", 0.4806, 0.212, 0.6578], ["Si", 0.1412, 0.4847, 0.8494], ["O", 0.9957, 0.9984, 0.9665], ["O", 0.2153, 0.0844, 0.818], ["O", 0.523, 0.539, 0.9637], ["O", 0.4166, 0.6139, 0.6562], ["Mg", 0.8938, 0.9669, 0.6897], ["O", 0.6867, 0.9111, 0.6977], ["Si", 0.0146, 0.6771, 0.8563], ["O", 0.4733, 0.6196, 0.7924], ["Si", 0.1815, 0.1641, 0.7922], ["O", 0.909, 0.4298, 0.7969], ["O", 0.1295, 0.2352, 0.9105], ["O", 0.4332, 0.0635, 0.741], ["Si", 0.0747, 0.491, 0.677], ["O", 0.8411, 0.5758, 0.6718], ["O", 0.262, 0.0183, 0.8716], ["Mg", 0.1102, 0.4698, 0.735], ["O", 0.6743, 0.8582, 0.9669], ["O", 0.9322, 0.7181, 0.8806], ["O", 0.3514, 0.2006, 0.965], ["O", 0.6724, 0.871, 0.7658], ["O", 0.6431, 0.3185, 0.6129], ["Si", 0.2694, 0.3526, 0.8953], ["O", 0.9219, 0.3224, 0.7492], ["Si", 0.3584, 0.2281, 0.6757], ["Si", 0.8235, 0.6803, 0.7556], ["O", 0.7858, 0.8622, 0.8738], ["O", 0.2339, 0.522, 0.7645], ["O", 0.8259, 0.1499, 0.9675], ["O", 0.3037, 0.1104, 0.6998], ["O", 0.1307, 0.6202, 0.8646], ["O", 0.5452, 0.1831, 0.8724], ["O", 0.8637, 0.5511, 0.7538], ["O", 0.9515, 0.1239, 0.656], ["Si", 0.169, 0.5235, 0.9514], ["O", 0.2347, 0.4436, 0.8709], ["O", 0.6838, 0.1207, 0.7232], ["O", 0.0207, 0.5102, 0.9657], ["O", 0.6039, 0.3195, 0.714], ["O", 0.5572, 0.3883, 0.9256], ["O", 0.2077, 0.1082, 0.761], ["Si", 0.0918, 0.1584, 0.6351], ["O", 0.8774, 0.5368, 0.8421], ["O", 0.0014, 0.0841, 0.7837], ["O", 0.453, 0.9634, 0.6924], ["O", 0.027, 0.0189, 0.6141], ["O", 0.3509, 0.1721, 0.6108], ["O", 0.3976, 0.501, 0.9133], ["Mg", 0.8232, 0.0984, 0.752], ["Si", 0.3973, 0.1549, 0.8873], ["Si", 0.9851, 0.8502, 0.9527], ["O", 0.9516, 0.846, 0.6681], ["Si", 0.5497, 0.6509, 0.6354], ["O", 0.1694, 0.8127, 0.6134], ["Si", 0.8513, 0.1998, 0.6487], ["Si", 0.5472, 0.5322, 0.9294], ["O", 0.417, 0.0131, 0.8297], ["Si", 0.8574, 0.3869, 0.8288], ["Mg", 0.0229, 0.7138, 0.6946]]}, "structure_after_r2scan": {"lattice_angstrom": [[9.228, 5.328, 0.0], [-9.228, 5.328, 0.0], [0.0, 0.0, 47.291]], "sites_fractional": [["Si", 0.0008, 0.4992, 0.5779], ["Si", 0.167, 0.8298, 0.579], ["Si", 0.0037, 0.9989, 0.5796], ["Si", 0.163, 0.3259, 0.5804], ["Si", 0.3292, 0.6643, 0.5781], ["Si", 0.3341, 0.1657, 0.5769], ["Si", 0.5004, 0.4987, 0.5792], ["Si", 0.6595, 0.8252, 0.5812], ["Si", 0.4986, 0.0017, 0.5796], ["Si", 0.6652, 0.3317, 0.5785], ["Si", 0.8355, 0.6665, 0.5817], ["Si", 0.8303, 0.1654, 0.5806], ["C", 0.1655, 0.6652, 0.5642], ["C", 0.3314, 0.9967, 0.5654], ["C", 0.1665, 0.165, 0.5654], ["C", 0.3306, 0.4961, 0.5671], ["C", 0.4986, 0.8333, 0.5671], ["C", 0.5005, 0.3343, 0.5651], ["C", 0.6685, 0.6656, 0.5668], ["C", 0.8309, 0.9961, 0.5688], ["C", 0.6667, 0.1653, 0.5658], ["C", 0.8325, 0.4995, 0.5671], ["C", 0.0, 0.8313, 0.5671], ["C", 0.9985, 0.3298, 0.5668], ["Si", 0.1666, 0.6667, 0.5254], ["Si", 0.3327, 0.9987, 0.5259], ["Si", 0.1667, 0.1666, 0.5259], ["Si", 0.3322, 0.4986, 0.5266], ["Si", 0.5, 0.8338, 0.5266], ["Si", 0.5003, 0.3341, 0.5258], ["Si", 0.6677, 0.6667, 0.5267], ["Si", 0.8323, 0.9988, 0.5272], ["Si", 0.6668, 0.1663, 0.5262], ["Si", 0.8328, 0.5002, 0.5266], ["Si", 0.9998, 0.8327, 0.5267], ["Si", 0.9998, 0.3324, 0.5265], ["C", 0.1667, 0.5, 0.513], ["C", 0.3333, 0.8333, 0.513], ["C", 0.1667, 1.0, 0.513], ["C", 0.3333, 0.3333, 0.513], ["C", 0.5, 0.6667, 0.513], ["C", 0.5, 0.1667, 0.513], ["C", 0.6667, 0.5, 0.513], ["C", 0.8333, 0.8333, 0.513], ["C", 0.6667, 1.0, 0.513], ["C", 0.8333, 0.3333, 0.513], ["C", 0.0, 0.6667, 0.513], ["C", 0.0, 0.1667, 0.513], ["Si", 0.1667, 0.5, 0.473], ["Si", 0.3333, 0.8333, 0.473], ["Si", 0.1667, 1.0, 0.473], ["Si", 0.3333, 0.3333, 0.473], ["Si", 0.5, 0.6667, 0.473], ["Si", 0.5, 0.1667, 0.473], ["Si", 0.6667, 0.5, 0.473], ["Si", 0.8333, 0.8333, 0.473], ["Si", 0.6667, 1.0, 0.473], ["Si", 0.8333, 0.3333, 0.473], ["Si", 0.0, 0.6667, 0.473], ["Si", 0.0, 0.1667, 0.473], ["C", 0.1667, 0.6667, 0.4597], ["C", 0.3333, 0.0, 0.4597], ["C", 0.1667, 0.1667, 0.4597], ["C", 0.3333, 0.5, 0.4597], ["C", 0.5, 0.8333, 0.4597], ["C", 0.5, 0.3333, 0.4597], ["C", 0.6667, 0.6667, 0.4597], ["C", 0.8333, 0.0, 0.4597], ["C", 0.6667, 0.1667, 0.4597], ["C", 0.8333, 0.5, 0.4597], ["C", 0.0, 0.8333, 0.4597], ["C", 0.0, 0.3333, 0.4597], ["Si", 0.1667, 0.6667, 0.4197], ["Si", 0.3333, 0.0, 0.4197], ["Si", 0.1667, 0.1667, 0.4197], ["Si", 0.3333, 0.5, 0.4197], ["Si", 0.5, 0.8333, 0.4197], ["Si", 0.5, 0.3333, 0.4197], ["Si", 0.6667, 0.6667, 0.4197], ["Si", 0.8333, 0.0, 0.4197], ["Si", 0.6667, 0.1667, 0.4197], ["Si", 0.8333, 0.5, 0.4197], ["Si", 0.0, 0.8333, 0.4197], ["Si", 0.0, 0.3333, 0.4197], ["C", 1.0, 0.5, 0.4066], ["C", 0.1667, 0.8333, 0.4066], ["C", 0.0, 0.0, 0.4066], ["C", 0.1667, 0.3333, 0.4066], ["C", 0.3333, 0.6667, 0.4066], ["C", 0.3333, 0.1667, 0.4066], ["C", 0.5, 0.5, 0.4066], ["C", 0.6667, 0.8333, 0.4066], ["C", 0.5, 1.0, 0.4066], ["C", 0.6667, 0.3333, 0.4066], ["C", 0.8333, 0.6667, 0.4066], ["C", 0.8333, 0.1667, 0.4066], ["Si", 1.0, 0.5, 0.3665], ["Si", 0.1667, 0.8333, 0.3665], ["Si", 0.0, 0.0, 0.3665], ["Si", 0.1667, 0.3333, 0.3665], ["Si", 0.3333, 0.6667, 0.3665], ["Si", 0.3333, 0.1667, 0.3665], ["Si", 0.5, 0.5, 0.3665], ["Si", 0.6667, 0.8333, 0.3665], ["Si", 0.5, 1.0, 0.3665], ["Si", 0.6667, 0.3333, 0.3665], ["Si", 0.8333, 0.6667, 0.3665], ["Si", 0.8333, 0.1667, 0.3665], ["C", 0.1667, 0.6667, 0.3532], ["C", 0.3333, 0.0, 0.3532], ["C", 0.1667, 0.1667, 0.3532], ["C", 0.3333, 0.5, 0.3532], ["C", 0.5, 0.8333, 0.3532], ["C", 0.5, 0.3333, 0.3532], ["C", 0.6667, 0.6667, 0.3532], ["C", 0.8333, 0.0, 0.3532], ["C", 0.6667, 0.1667, 0.3532], ["C", 0.8333, 0.5, 0.3532], ["C", 0.0, 0.8333, 0.3532], ["C", 0.0, 0.3333, 0.3532], ["H", 0.1667, 0.6667, 0.3306], ["H", 0.3333, 0.0, 0.3306], ["H", 0.1667, 0.1667, 0.3306], ["H", 0.3333, 0.5, 0.3306], ["H", 0.5, 0.8333, 0.3306], ["H", 0.5, 0.3333, 0.3306], ["H", 0.6667, 0.6667, 0.3306], ["H", 0.8333, 0.0, 0.3306], ["H", 0.6667, 0.1667, 0.3306], ["H", 0.8333, 0.5, 0.3306], ["H", 0.0, 0.8333, 0.3306], ["H", 0.0, 0.3333, 0.3306], ["Si", 0.0006, 0.5015, 0.9999], ["Si", 0.1627, 0.8357, 0.9988], ["Si", 0.9985, 0.0023, 0.0015], ["Si", 0.1675, 0.3408, 0.9992], ["Si", 0.332, 0.668, 0.0006], ["Si", 0.3356, 0.1728, 0.9996], ["Si", 0.5039, 0.5061, 0.9985], ["Si", 0.6676, 0.8352, 0.0012], ["Si", 0.506, 0.9992, 0.9991], ["Si", 0.6599, 0.3242, 0.9998], ["Si", 0.8339, 0.6693, 0.0004], ["Si", 0.8344, 0.1672, 0.0018], ["C", 0.1653, 0.6709, 0.0133], ["C", 0.3356, 0.0018, 0.0107], ["C", 0.1672, 0.171, 0.0119], ["C", 0.3364, 0.5024, 0.013], ["C", 0.499, 0.8325, 0.0136], ["C", 0.501, 0.3377, 0.0131], ["C", 0.668, 0.6686, 0.0131], ["C", 0.8342, 0.001, 0.0148], ["C", 0.6669, 0.1653, 0.0143], ["C", 0.8299, 0.4977, 0.0113], ["C", 0.0, 0.8357, 0.0142], ["C", 0.0001, 0.3351, 0.0137], ["Si", 0.1663, 0.6679, 0.053], ["Si", 0.3339, 0.9998, 0.0523], ["Si", 0.1669, 0.168, 0.0528], ["Si", 0.3342, 0.5001, 0.0529], ["Si", 0.4995, 0.8331, 0.0533], ["Si", 0.5002, 0.3346, 0.0529], ["Si", 0.6665, 0.6668, 0.0531], ["Si", 0.8335, 0.9999, 0.0539], ["Si", 0.6664, 0.1662, 0.0535], ["Si", 0.8324, 0.4991, 0.0525], ["Si", 1.0, 0.8335, 0.0536], ["Si", 0.0, 0.3336, 0.0533], ["C", 0.1667, 0.5, 0.0664], ["C", 0.3333, 0.8333, 0.0664], ["C", 0.1667, 1.0, 0.0664], ["C", 0.3333, 0.3333, 0.0664], ["C", 0.5, 0.6667, 0.0664], ["C", 0.5, 0.1667, 0.0664], ["C", 0.6667, 0.5, 0.0664], ["C", 0.8333, 0.8333, 0.0664], ["C", 0.6667, 1.0, 0.0664], ["C", 0.8333, 0.3333, 0.0664], ["C", 0.0, 0.6667, 0.0664], ["C", 0.0, 0.1667, 0.0664], ["Si", 0.1667, 0.5, 0.1065], ["Si", 0.3333, 0.8333, 0.1065], ["Si", 0.1667, 1.0, 0.1065], ["Si", 0.3333, 0.3333, 0.1065], ["Si", 0.5, 0.6667, 0.1065], ["Si", 0.5, 0.1667, 0.1065], ["Si", 0.6667, 0.5, 0.1065], ["Si", 0.8333, 0.8333, 0.1065], ["Si", 0.6667, 1.0, 0.1065], ["Si", 0.8333, 0.3333, 0.1065], ["Si", 0.0, 0.6667, 0.1065], ["Si", 0.0, 0.1667, 0.1065], ["C", 0.1667, 0.6667, 0.1198], ["C", 0.3333, 0.0, 0.1198], ["C", 0.1667, 0.1667, 0.1198], ["C", 0.3333, 0.5, 0.1198], ["C", 0.5, 0.8333, 0.1198], ["C", 0.5, 0.3333, 0.1198], ["C", 0.6667, 0.6667, 0.1198], ["C", 0.8333, 0.0, 0.1198], ["C", 0.6667, 0.1667, 0.1198], ["C", 0.8333, 0.5, 0.1198], ["C", 0.0, 0.8333, 0.1198], ["C", 0.0, 0.3333, 0.1198], ["Si", 0.1667, 0.6667, 0.1597], ["Si", 0.3333, 0.0, 0.1597], ["Si", 0.1667, 0.1667, 0.1597], ["Si", 0.3333, 0.5, 0.1597], ["Si", 0.5, 0.8333, 0.1597], ["Si", 0.5, 0.3333, 0.1597], ["Si", 0.6667, 0.6667, 0.1597], ["Si", 0.8333, 0.0, 0.1597], ["Si", 0.6667, 0.1667, 0.1597], ["Si", 0.8333, 0.5, 0.1597], ["Si", 0.0, 0.8333, 0.1597], ["Si", 0.0, 0.3333, 0.1597], ["C", 1.0, 0.5, 0.1729], ["C", 0.1667, 0.8333, 0.1729], ["C", 0.0, 0.0, 0.1729], ["C", 0.1667, 0.3333, 0.1729], ["C", 0.3333, 0.6667, 0.1729], ["C", 0.3333, 0.1667, 0.1729], ["C", 0.5, 0.5, 0.1729], ["C", 0.6667, 0.8333, 0.1729], ["C", 0.5, 1.0, 0.1729], ["C", 0.6667, 0.3333, 0.1729], ["C", 0.8333, 0.6667, 0.1729], ["C", 0.8333, 0.1667, 0.1729], ["Si", 1.0, 0.5, 0.213], ["Si", 0.1667, 0.8333, 0.213], ["Si", 0.0, 0.0, 0.213], ["Si", 0.1667, 0.3333, 0.213], ["Si", 0.3333, 0.6667, 0.213], ["Si", 0.3333, 0.1667, 0.213], ["Si", 0.5, 0.5, 0.213], ["Si", 0.6667, 0.8333, 0.213], ["Si", 0.5, 1.0, 0.213], ["Si", 0.6667, 0.3333, 0.213], ["Si", 0.8333, 0.6667, 0.213], ["Si", 0.8333, 0.1667, 0.213], ["C", 0.1667, 0.6667, 0.2263], ["C", 0.3333, 0.0, 0.2263], ["C", 0.1667, 0.1667, 0.2263], ["C", 0.3333, 0.5, 0.2263], ["C", 0.5, 0.8333, 0.2263], ["C", 0.5, 0.3333, 0.2263], ["C", 0.6667, 0.6667, 0.2263], ["C", 0.8333, 0.0, 0.2263], ["C", 0.6667, 0.1667, 0.2263], ["C", 0.8333, 0.5, 0.2263], ["C", 0.0, 0.8333, 0.2263], ["C", 0.0, 0.3333, 0.2263], ["H", 0.1667, 0.6667, 0.2489], ["H", 0.3333, 0.0, 0.2489], ["H", 0.1667, 0.1667, 0.2489], ["H", 0.3333, 0.5, 0.2489], ["H", 0.5, 0.8333, 0.2489], ["H", 0.5, 0.3333, 0.2489], ["H", 0.6667, 0.6667, 0.2489], ["H", 0.8333, 0.0, 0.2489], ["H", 0.6667, 0.1667, 0.2489], ["H", 0.8333, 0.5, 0.2489], ["H", 0.0, 0.8333, 0.2489], ["H", 0.0, 0.3333, 0.2489], ["O", 0.8246, 0.1695, 0.6151], ["O", 0.7343, 0.633, 0.7267], ["O", 0.4289, 0.3841, 0.684], ["Si", 0.1649, 0.6592, 0.6252], ["O", 0.6868, 0.641, 0.9141], ["O", 0.1766, 0.5411, 0.9191], ["Si", 0.4965, 0.1749, 0.6253], ["Si", 0.487, 0.2274, 0.945], ["O", 0.9474, 0.3497, 0.6585], ["Si", 0.8386, 0.3615, 0.7671], ["Si", 0.8393, 0.6808, 0.6514], ["O", 0.8503, 0.6933, 0.9658], ["Si", 0.6435, 0.8248, 0.8554], ["Si", 0.6274, 0.9961, 0.6943], ["O", 0.166, 0.3691, 0.9651], ["O", 0.6755, 0.7904, 0.8232], ["O", 0.6476, 0.9811, 0.8525], ["Si", 0.685, 0.0002, 0.9521], ["Si", 0.296, 0.4708, 0.7932], ["Si", 0.6348, 0.717, 0.7921], ["O", 0.7065, 0.1, 0.6668], ["O", 0.7292, 0.6364, 0.7841], ["O", 0.6871, 0.2181, 0.83], ["Mg", 0.3329, 0.6175, 0.893], ["O", 0.188, 0.8237, 0.7144], ["Si", 0.0299, 0.973, 0.7546], ["O", 0.4117, 0.0987, 0.9217], ["O", 0.2213, 0.4991, 0.821], ["O", 0.6267, 0.7933, 0.6156], ["O", 0.9474, 0.8632, 0.9202], ["O", 0.1483, 0.6322, 0.6588], ["Si", 0.2444, 0.9508, 0.8391], ["O", 0.034, 0.5172, 0.7053], ["Mg", 0.6137, 0.7331, 0.7281], ["O", 0.3647, 0.2611, 0.8823], ["O", 0.8476, 0.6733, 0.6164], ["O", 0.3125, 0.6544, 0.9665], ["O", 0.3088, 0.6624, 0.6126], ["O", 0.7413, 0.0113, 0.921], ["O", 0.9661, 0.3211, 0.8466], ["O", 0.1068, 0.786, 0.8372], ["O", 0.4973, 0.0293, 0.6141], ["O", 0.6677, 0.2377, 0.767], ["O", 0.6261, 0.2789, 0.9662], ["O", 0.4313, 0.5959, 0.7134], ["Si", 0.5942, 0.1716, 0.7365], ["Si", 0.3384, 0.9649, 0.7123], ["Mg", 0.9486, 0.0764, 0.9256], ["O", 0.2156, 0.1687, 0.6573], ["O", 0.4962, 0.7139, 0.8699], ["O", 0.1953, 0.422, 0.6831], ["Si", 0.5684, 0.0734, 0.8467], ["O", 0.5367, 0.9966, 0.9645], ["Mg", 0.6746, 0.4721, 0.6984], ["O", 0.132, 0.8417, 0.9639], ["O", 0.0221, 0.5198, 0.612], ["O", 0.9699, 0.8015, 0.7566], ["O", 0.9558, 0.0111, 0.7286], ["O", 0.26, 0.3003, 0.797], ["O", 0.6794, 0.6613, 0.6568], ["O", 0.5059, 0.5085, 0.6137], ["Si", 0.3738, 0.5078, 0.6855], ["Si", 0.8299, 0.7505, 0.8957], ["O", 0.1465, 0.2943, 0.6152], ["O", 0.4834, 0.1992, 0.658], ["Si", 0.133, 0.4503, 0.8499], ["O", 0.9923, 0.9879, 0.966], ["O", 0.2058, 0.0514, 0.8191], ["O", 0.5229, 0.5259, 0.9637], ["O", 0.4233, 0.6053, 0.6565], ["Mg", 0.8975, 0.9463, 0.6888], ["O", 0.6886, 0.8851, 0.6968], ["Si", 0.0081, 0.6452, 0.8571], ["O", 0.4694, 0.5828, 0.7939], ["Si", 0.1758, 0.1289, 0.7924], ["O", 0.9028, 0.3903, 0.7984], ["O", 0.1325, 0.2102, 0.912], ["O", 0.4322, 0.0363, 0.741], ["Si", 0.0782, 0.4748, 0.6765], ["O", 0.8388, 0.555, 0.6704], ["O", 0.2544, 0.9894, 0.8728], ["Mg", 0.1045, 0.458, 0.737], ["O", 0.673, 0.8537, 0.967], ["O", 0.9276, 0.6871, 0.8819], ["O", 0.3492, 0.1921, 0.9652], ["O", 0.6708, 0.8333, 0.766], ["O", 0.6436, 0.314, 0.613], ["Si", 0.2692, 0.3269, 0.8959], ["O", 0.9217, 0.2932, 0.75], ["Si", 0.3593, 0.2115, 0.6759], ["Si", 0.8204, 0.6443, 0.7562], ["O", 0.7858, 0.8376, 0.8737], ["O", 0.2326, 0.4922, 0.7651], ["O", 0.8236, 0.145, 0.9675], ["O", 0.309, 0.0935, 0.7], ["O", 0.1253, 0.5887, 0.8645], ["O", 0.5375, 0.1434, 0.8744], ["O", 0.8643, 0.5174, 0.7555], ["O", 0.9544, 0.111, 0.6559], ["Si", 0.168, 0.5159, 0.9515], ["O", 0.2279, 0.4132, 0.8718], ["O", 0.6833, 0.0861, 0.7246], ["O", 0.0214, 0.5062, 0.9657], ["O", 0.6128, 0.2901, 0.7145], ["O", 0.5542, 0.3697, 0.9253], ["O", 0.2039, 0.0694, 0.7618], ["Si", 0.0962, 0.1499, 0.6351], ["O", 0.8708, 0.5053, 0.8429], ["O", 0.9963, 0.0499, 0.7833], ["O", 0.4563, 0.943, 0.692], ["O", 0.0304, 0.0116, 0.6139], ["O", 0.3535, 0.1693, 0.6111], ["O", 0.3943, 0.478, 0.9133], ["Mg", 0.8283, 0.0676, 0.753], ["Si", 0.3916, 0.126, 0.8883], ["Si", 0.9852, 0.8401, 0.9527], ["O", 0.9584, 0.826, 0.6678], ["Si", 0.5553, 0.6456, 0.6352], ["O", 0.1699, 0.8068, 0.6138], ["Si", 0.8523, 0.1847, 0.6489], ["Si", 0.545, 0.5135, 0.9296], ["O", 0.408, 0.9803, 0.8311], ["Si", 0.849, 0.3532, 0.8304], ["Mg", 0.0297, 0.6975, 0.692]]}, "definitions": "The barrier for holes is the channel's valence edge less the insulator's, and that for electrons is the insulator's conduction edge less the channel's. By our own rule, the glass's valence edge passes over one filled level for every 20 anions, which in oxides usually puts it 0.2 to 0.7 eV under the highest, and with nitrogen can put it further. Its conduction edge passes over up to as many empty levels that are spread over fewer than ten atoms.", "run_times": ["r²SCAN and HSE06 on the channel's crystal (8 atoms): 8 s on 16 vCPUs (Intel Xeon).", "melt, quench and vibrations of the glass with PET-MAD, 6 runs (112 atoms): 4,597 to 8,632 s each on 4 vCPUs (AMD EPYC).", "r²SCAN relaxation of the glass in the DFT code, 6 runs (112 atoms): 106 to 1,488 s each on 16 vCPUs (AMD EPYC, Intel Xeon).", "levels of the glass in the DFT code, once with HSE06 and twice with dielectric-dependent PBE0, 6 runs (112 atoms): 199 to 477 s each on 16 vCPUs (AMD EPYC, Intel Xeon).", "melt and quench of the insulator on the channel with PET-MAD, 10 runs (292 atoms): 1,307 to 2,851 s each on 16 vCPUs (AMD EPYC).", "r²SCAN relaxation of the stack in the DFT code, 10 runs (388 atoms): 196 to 830 s each on 16 vCPUs (AMD EPYC, Intel Xeon)."]}